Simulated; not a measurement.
{"title": "GeH₂* → Ge* + H₂(g), bridging the two atoms of one dimer (Ge and Ge) on Si(001)-2×1, with its top layer of Ge", "sort": "elimination from an adsorbed fragment", "process": "epitaxy on Si from the vapour, or its doping, pretreatment or contamination", "equation": "GeH₂* → Ge* + H₂(g)", "surface": "Si(001)-2×1, with its top layer of Ge: rows of dimers, eight to a cell. It is clean but for the reacting site. The site is the two atoms of one dimer (Ge and Ge), which the group bridges. In the equation, * marks a group on the surface.", "series": [{"series": "elimination from an adsorbed fragment, as the reaction changes (crystal: Si; face: (001)-2×1; cover of the other sites: none; top layers: with its top layer of Ge; bridging the two atoms of one dimer (Ge and Ge))", "what_changes": "the reaction", "here": "GeH₂* → Ge* + H₂(g)"}, {"series": "elimination from an adsorbed fragment, as the top layers change (reaction: GeH₂* → Ge* + H₂(g); crystal: Si; face: (001)-2×1; cover of the other sites: none; site: the two atoms of one dimer, bridged)", "what_changes": "the top layers", "here": "with its top layer of Ge, bridging the two atoms of one dimer (Ge and Ge)"}, {"series": "elimination from an adsorbed fragment, as the cover of the other sites changes (reaction: GeH₂* → Ge* + H₂(g); crystal: Si; face: (001)-2×1; top layers: with its top layer of Ge; bridging the two atoms of one dimer (Ge and Ge))", "what_changes": "the cover of the other sites", "here": "none"}, {"series": "elimination from an adsorbed fragment, as the site changes (reaction: GeH₂* → Ge* + H₂(g); crystal: Si; face: (001)-2×1; cover of the other sites: none; top layers: with its top layer of Ge)", "what_changes": "the site", "here": "bridging the two atoms of one dimer (Ge and Ge)"}], "method": {"slab": "The slab has 7 atomic layers, and was built at the bulk's r²SCAN+rVV10 lattice constants. Its lowest two layers are held, as is the underside's ending of H. The top's reconstruction and cover were chosen, and weren't tested against others. For this record DFT relaxed all but the 64 held atoms of the slab's 147 (Ge₁₇Si₉₆H₃₄), in a periodic cell of 15.37 by 15.37 Å at 90° (2.36 nm²) that is 25 Å high.", "dft": "Plane-wave PAW DFT in our DFT code, with a cutoff of 510 eV (around which the plane waves fade out), the single k-point (0.25, 0.25), Gaussian smearing of 0.02 eV and a dipole correction. Each gas is one molecule in a box, at the same cutoff. Structures were converged on r²SCAN+rVV10's own forces, to 0.03 eV/Å unless a doubt says otherwise, by our optimiser, in which a learned potential only chooses the next point. Each energy is then a single point with a search for lower electronic states, magnetic ones included. The values in HSE06-D3(BJ), rev-vdW-DF2 and RPBE are such single points on r²SCAN+rVV10's structures, and not those methods' own minima or saddles. RPBE has no dispersion term, so can put a state that dispersion binds, as it does a large adsorbed molecule, far too high.", "search": "Paths were searched with the potential PET-MAD (PET-MAD-S 1.6, learned from r²SCAN without spin), with D3(BJ) added. From 2 choices of reacting atoms it relaxed 112 poses with the bonds half made, tried to climb from 16 of them to saddles, and drove the bonds from 10 other starts, and found 17 paths, repeats included. 3 of the lowest paths were then tried in DFT. The record gives one that runs downhill from the gas if there is one, and otherwise the lowest, preferring those without side reactions. Each saddle has a negative curvature in DFT, and was followed down on both sides. A lower path, or another reaction altogether, may exist.", "zero_point_terms": "They are harmonic, from the vibrations of 5 atoms at and around the reacting bonds, with all the others held. Each is for r²SCAN+rVV10's own states, and needn't suit a method whose value is between others.", "warnings": "The optimiser's points go through the program's interface for dynamics, which can warn of a trajectory's energy whenever the search jumps to an unrelated structure. A real change of electronic state at a given structure shows against its single point, and is then listed as a doubt."}, "known_errors": ["This sort of step hasn't been checked against measurements. Where 17 of our saddles' energies from the gas were set against experiments, mostly for small molecules on silicon and metals, r²SCAN+rVV10 was off by 0.38 eV on average (70% of their mean size), and too low in 16. On the same structures the error was 0.30 eV (55%) in rev-vdW-DF2, 0.28 eV (51%) in RPBE.", "In 94 random steps of this kind, a second search with two to four times the tries found a path more than 0.1 eV lower, or one with no barrier, in 6, where barriers averaged 1.0 eV. Six slower ones hadn't ended, and neither search can find a mechanism that wasn't among its routes.", "On our structures, mostly of non-metals, VASP's single points repeated 133 of r²SCAN+rVV10's barriers to 0.008 eV on average (1% of their mean size), and 159 reaction energies to 0.012 eV (1%). A finer k-mesh moved such values by under 0.01 eV on average (under 1%), and by 0.17 eV at most.", "Energies are electronic ones, extrapolated to no smearing, with no zero-point, thermal or entropy terms and no spin–orbit coupling. They hold for this slab and coverage, and the slab's size wasn't varied for this case."], "doubts": ["Some of these results are doubtful; see the notes after them."], "reacting_bonds": {"site_and_mechanism": "the group's H leaves with one of its own H atoms", "bonds_to_form": ["H146–H147"], "bonds_to_break": ["Ge145–H146", "Ge145–H147"]}, "outcome": "One saddle was found on the path.", "values": [{"quantity": "barrier", "definition": "The energy of the saddle less that of the surface before the step. The path itself starts 0.20 eV above the latter, and no barrier between those two was calculated.", "eV": {"r²SCAN+rVV10": 1.09, "HSE06-D3(BJ)": 1.09, "rev-vdW-DF2": 0.9, "RPBE": 0.95}, "agreement": "The slab's 3 methods with dispersion span 0.19 eV, or 17% of r²SCAN+rVV10's value.", "zero_point_term_to_add_eV": {"r²SCAN+rVV10": -0.09}}, {"quantity": "reverse barrier", "definition": "The energy of the saddle less that of the path's end.", "eV": {"r²SCAN+rVV10": 0.46, "HSE06-D3(BJ)": 0.52, "rev-vdW-DF2": 0.67, "RPBE": 0.68}, "agreement": "The slab's 3 methods with dispersion span 0.21 eV, or 46% of r²SCAN+rVV10's value.", "zero_point_term_to_add_eV": {"r²SCAN+rVV10": 0.0}}, {"quantity": "reaction energy", "definition": "The energy of the products apart less that of the surface before the step. It's negative where the step releases energy. The surface after was relaxed from this path's end, and may not be in its lowest form.", "eV": {"r²SCAN+rVV10": 0.71, "HSE06-D3(BJ)": 0.68, "rev-vdW-DF2": 0.31, "RPBE": 0.24}, "agreement": "The slab's 3 methods with dispersion agree on the sign, and span 0.40 eV, or 56% of r²SCAN+rVV10's value. RPBE, without dispersion, has the same sign as r²SCAN+rVV10.", "zero_point_term_to_add_eV": {"r²SCAN+rVV10": -0.13}}, {"quantity": "reaction energy before anything leaves", "definition": "The energy of the path's end less that of the surface before the step.", "eV": {"r²SCAN+rVV10": 0.63, "HSE06-D3(BJ)": 0.57, "rev-vdW-DF2": 0.23, "RPBE": 0.26}, "agreement": "The slab's 3 methods with dispersion agree on the sign, and span 0.40 eV, or 63% of r²SCAN+rVV10's value. RPBE, without dispersion, has the same sign as r²SCAN+rVV10.", "zero_point_term_to_add_eV": {"r²SCAN+rVV10": -0.08}}, {"quantity": "desorption energy of what leaves", "definition": "The energy of the products apart less that of the path's end. It includes the surface's relaxation afterwards, and no barrier to it was searched for.", "eV": {"r²SCAN+rVV10": 0.07, "HSE06-D3(BJ)": 0.11, "rev-vdW-DF2": 0.07, "RPBE": -0.02}, "agreement": "The slab's 3 methods with dispersion agree on the sign, and span 0.04 eV.", "zero_point_term_to_add_eV": {"r²SCAN+rVV10": -0.04}}], "rate_constants": {"about": "log₁₀ of rates in s⁻¹ over one saddle at one site, by harmonic transition-state theory. Each takes its method's energies, and r²SCAN+rVV10's quantum vibrations of the atoms that the zero-point terms cover, with those under 50 cm⁻¹ raised to that. The spread is that of the methods with dispersion. It isn't the whole error, since tunnelling, other paths, anharmonic motion and the other atoms' entropy are left out. None is given where a barrier is too low for the theory, or from a molecule that the method binds by under 3kT. They haven't been checked against measurements, and aren't rates of growth or etching.", "tables": [{"of": "From the surface before the step over the saddle.", "rates": [{"celsius": 400, "log10_per_second": {"r²SCAN+rVV10": 5.3, "HSE06-D3(BJ)": 5.3, "rev-vdW-DF2": 6.7, "RPBE": 6.4}, "spread_in_decades": 1.4}, {"celsius": 600, "log10_per_second": {"r²SCAN+rVV10": 7.1, "HSE06-D3(BJ)": 7.1, "rev-vdW-DF2": 8.1, "RPBE": 7.9}, "spread_in_decades": 1.0}, {"celsius": 800, "log10_per_second": {"r²SCAN+rVV10": 8.2, "HSE06-D3(BJ)": 8.2, "rev-vdW-DF2": 9.1, "RPBE": 8.9}, "spread_in_decades": 0.9}, {"celsius": 1000, "log10_per_second": {"r²SCAN+rVV10": 8.9, "HSE06-D3(BJ)": 9.0, "rev-vdW-DF2": 9.7, "RPBE": 9.5}, "spread_in_decades": 0.8}]}]}, "states": {"about": "All of these are r²SCAN+rVV10's, unless a key names another method. An atom's number is its place in the cell, and a bonded neighbour is any atom within about 1.3 times the sum of the covalent radii, which at a saddle can be a mere contact. Energies count from the surface before the step, with any arriving gas far away. An imaginary wavenumber is from DFT's curvature along a direction that the optimiser's model gave, so its size is a lower limit. Stiff vibrations are the harmonic ones above 1300 cm⁻¹, of the atoms around the reacting bonds alone. Bader's charges are left out where their basins were doubtful, and on a slab with covalent bonds between like atoms, where their signs can mislead. Löwdin's are on another scale, and are too positive by the electrons that their orbitals miss, as their mean shows. A slab's gap and edges are those of the whole thin slab at its k-points, surface states and underside included, so they aren't the material's own. Those points omit Γ, so they can overstate even the slab's gap, and serve only to compare states. Where a molecule has no bound empty level, its LUMO is a state of its box. The dipole is the whole cell's, and is positive where its positive end is on top.", "in_order": [{"state": "the surface before the step", "is": "a minimum", "energy_eV": 0.0, "lengths_Å": {"H146–H147": 2.54, "Ge145–H146": 1.52, "Ge145–H147": 1.52}, "stiff_vibrations_per_cm": [2101, 2137], "bonded_neighbours_Å": {"Ge145": "H146 1.52, H147 1.52, Ge12 2.39, Ge11 2.43", "H146": "Ge145 1.52", "H147": "Ge145 1.52"}, "loewdin_charges_e": {"Ge145": 0.27, "H146": -0.01, "H147": -0.01, "mean of all atoms": 0.04}, "gap_eV": {"r²SCAN+rVV10": 0.73, "HSE06-D3(BJ)": 1.08}, "band_edges_from_the_vacuum_eV": {"r²SCAN+rVV10": {"highest_filled": -5.07, "lowest_empty": -4.34}, "HSE06-D3(BJ)": {"highest_filled": -5.17, "lowest_empty": -4.09}}, "dipole_e_Å": 0.08}, {"state": "the path's start", "is": "a minimum", "energy_eV": 0.2, "lengths_Å": {"H146–H147": 2.4, "Ge145–H146": 1.59, "Ge145–H147": 1.91}, "other_bonds_since_the_reactants": "Ge12–H147 formed"}, {"state": "the saddle", "is": "a saddle", "energy_eV": 1.09, "lengths_Å": {"H146–H147": 1.05, "Ge145–H146": 1.71, "Ge145–H147": 1.8}, "angles_deg": {"Ge145–H146–H147": 77, "Ge145–H147–H146": 68}, "imaginary_wavenumber_per_cm": 860, "stiff_vibrations_per_cm": [1406, 1659], "bonded_neighbours_Å": {"Ge145": "H146 1.71, H147 1.80, Ge11 2.53, Ge12 2.62", "H146": "Ge145 1.71", "H147": "Ge145 1.80"}, "loewdin_charges_e": {"Ge145": 0.12, "H146": 0.04, "H147": 0.12, "mean of all atoms": 0.04}, "gap_eV": {"r²SCAN+rVV10": 0.75, "HSE06-D3(BJ)": 1.1}, "dipole_e_Å": 0.08}, {"state": "the path's end", "is": "a minimum", "energy_eV": 0.63, "lengths_Å": {"H146–H147": 0.75, "Ge145–H146": 5.6, "Ge145–H147": 5.55}, "stiff_vibrations_per_cm": [4353], "bonded_neighbours_Å": {"Ge145": "Ge12 2.41, Ge11 2.45", "H146": "H147 0.75", "H147": "H146 0.75"}, "loewdin_charges_e": {"Ge145": 0.16, "H146": 0.04, "H147": 0.05, "mean of all atoms": 0.04}, "gap_eV": {"r²SCAN+rVV10": 0.7, "HSE06-D3(BJ)": 1.03}, "dipole_e_Å": 0.04}, {"state": "the surface after the step", "is": "a minimum", "bonded_neighbours_Å": {"Ge145": "Ge12 2.40, Ge11 2.45"}, "loewdin_charges_e": {"Ge145": 0.16, "mean of all atoms": 0.04}, "gap_eV": {"r²SCAN+rVV10": 0.68, "HSE06-D3(BJ)": 1.01}, "band_edges_from_the_vacuum_eV": {"r²SCAN+rVV10": {"highest_filled": -5.07, "lowest_empty": -4.38}, "HSE06-D3(BJ)": {"highest_filled": -5.14, "lowest_empty": -4.13}}, "dipole_e_Å": 0.01}, {"state": "the leaving gas", "is": "a molecule of H₂", "lengths_Å": {"H146–H147": 0.74}, "stiff_vibrations_per_cm": [4430], "bonded_neighbours_Å": {"H146": "H147 0.74", "H147": "H146 0.74"}, "loewdin_charges_e": {"H146": 0.04, "H147": 0.04, "mean of all atoms": 0.04}, "homo_lumo_gap_eV": {"r²SCAN+rVV10": 10.91, "HSE06-D3(BJ)": 11.49}}]}, "structures": {"about": "Positions in Å of the reacting groups and the atoms that hold them, with the vacuum along +z. The slab is periodic in its plane, so two bonded atoms may be printed a cell apart. The minima and saddles are r²SCAN+rVV10's.", "the path's start": "Ge11 8.31 7.69 15.10; Ge12 10.83 7.69 14.80; Ge145 9.46 7.79 17.30; H146 9.55 6.21 17.25; H147 11.16 7.78 16.42", "the saddle": "Ge11 8.31 7.65 15.08; Ge12 10.86 7.71 14.86; Ge145 9.67 8.08 17.17; H146 10.02 6.41 17.29; H147 10.71 6.74 16.58", "the path's end": "Ge11 8.12 7.68 15.15; Ge12 11.00 7.70 15.03; Ge145 9.66 8.85 16.66; H146 6.99 3.94 17.03; H147 7.65 3.71 17.30"}, "notes_on_the_results": {"doubts": ["As relaxed, the path's start differs from the surface as it was built and described: it has gained 1 Ge–H bond."]}, "run_times": ["relaxations with the learned potential PET-MAD and D3(BJ) (147 atoms): 48 s on 8 vCPUs (AMD EPYC).", "r²SCAN+rVV10 relaxation in our DFT code, with the learned potential PET-MAD choosing the steps, 3 runs (145 to 147 atoms): 75 to 92 s each on 16 vCPUs (AMD EPYC).", "r²SCAN+rVV10 single point in our DFT code, with a search for lower electronic states, 7 runs (145 to 147 atoms): 163 to 705 s each on 16 vCPUs (AMD EPYC).", "search for the step's paths with the learned potential PET-MAD and D3(BJ) (147 atoms): 5,040 s on 16 vCPUs (AMD EPYC).", "r²SCAN+rVV10 search for saddles and their ends in our DFT code, with the learned potential PET-MAD choosing the steps (147 atoms): 1,062 s on 16 vCPUs (AMD EPYC).", "r²SCAN+rVV10 relaxation of a molecule in our DFT code, with the learned potential PET-MAD choosing the steps (2 atoms): 9 s on 8 vCPUs (AMD EPYC).", "r²SCAN+rVV10 single point of a molecule in our DFT code, with a search for lower electronic states (2 atoms): 11 s on 8 vCPUs (AMD EPYC).", "rev-vdW-DF2 single point of a molecule in our DFT code, with a search for lower electronic states (2 atoms): 9 s on 8 vCPUs (AMD EPYC).", "RPBE single point of a molecule in our DFT code, with a search for lower electronic states (2 atoms): 5 s on 8 vCPUs (AMD EPYC).", "HSE06-D3(BJ) single point of a molecule in our DFT code, with a search for lower electronic states (2 atoms): 9 s on 8 vCPUs (AMD EPYC).", "rev-vdW-DF2 single point in our DFT code, with a search for lower electronic states (147 atoms): 92 s on 16 vCPUs (AMD EPYC).", "RPBE single point in our DFT code, with a search for lower electronic states (147 atoms): 101 s on 16 vCPUs (AMD EPYC).", "HSE06-D3(BJ) single point in our DFT code, with a search for lower electronic states (147 atoms): 24 s on one H200.", "rev-vdW-DF2 single points on 3 structures in our DFT code, with a search for lower electronic states (147 atoms): 297 s on 16 vCPUs (AMD EPYC).", "RPBE single points on 3 structures in our DFT code, with a search for lower electronic states (147 atoms): 155 s on 16 vCPUs (AMD EPYC).", "HSE06-D3(BJ) single points on 3 structures in our DFT code, with a search for lower electronic states (147 atoms): 58 s on one H200.", "r²SCAN+rVV10 force constants by finite differences in our DFT code, 4 runs (145 to 147 atoms): 324 to 574 s each on 16 vCPUs (AMD EPYC, Intel Xeon).", "r²SCAN+rVV10 force constants by finite differences in our DFT code (2 atoms): 20 s on 8 vCPUs (AMD EPYC)."]}